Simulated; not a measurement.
{"material": "I4/mmm TiGa₃(101) on P6₃/mmc NbSe₂(0001)", "family": "joints between two conductors", "design": {"substrate": "NbSe2", "film": "TiGa3", "fit": 1}, "method": "One abrupt interface between two stoichiometric slabs in vacuum, at 0 K, with the film strained to the substrate. Indices are on the axes of each space group's standard setting. Each crystal was relaxed beforehand in r²SCAN+rVV10 in VASP. The learned potential PET-MAD ranked its faces and endings, and with D3 chose the arrangement, and but for magnetic metals and some other magnets set the film's thinning and inner displacements and each slab's far face, which DFT holds as they are. r²SCAN+rVV10 in our DFT code (PAW, 480 eV, dipole correction) relaxed up to 6 Å on each side of the interface, and the same atoms of each slab alone, for up to three pairs of endings. The values are those of the pair with the highest work of separation less the cost of its two cuts, which is the potential's less what the bare slabs gain in DFT.", "check_against_measurements": {"summary": "The works were compared with published values for 30 pairs. The 6 pairs of solid elements, whose values rest on estimated surface energies, were 0.27 J/m² off (root mean square), but the 24 of a metal on a carbide, nitride or boride, mostly measured as liquid drops and then raised by 28% (the median by which the solid metals' calculated surface energies exceed their liquids' measured surface tensions), were 1.3 J/m² too high on average, and their differences hardly beat predicting none (1.15 against 1.26 J/m²). The work functions of 41 faces, nearly all of elements, were 0.31 eV off, and 0.11 eV too low on average. Works between other compounds, and the distance, are unchecked. About a fifth of the library was added after this comparison: most of its magnets, ordered alloys and semimetals, every crystal of over 24 atoms, and those with Pr, Nd or a noble gas.", "properties": {"work of separation": {"bar": "missed, with an error in a change of 1.18 J/m², against a bar of 0.45 and 1.44 for predicting no change", "least_change_taken_as_resolved": "1.45 J/m²"}, "contact potential": {"bar": "missed, with an error in a change of 0.41 eV, against a bar of 0.30 and 0.82 for predicting no change", "least_change_taken_as_resolved": "0.45 eV"}}}, "warnings": ["Nothing tests how far the two crystals would react in time, or whether this interface could be grown. Other faces, endings or oxygen contents can give very different values."], "substrate": {"formula": "NbSe2", "space_group": "P6_3/mmc", "lattice_lengths_A": [3.467, 3.467, 12.687], "face": "(0001)", "cells_in_the_ending": 1, "outer_planes_before_relaxing": "Se, Nb at 1.7 Å", "on_the_relaxed_bare_face": "each element's outermost atom lies at a depth of 0.0 Å for Se and 1.7 Å for Nb", "bare_work_function_eV": 5.79}, "film": {"formula": "TiGa3", "space_group": "I4/mmm", "lattice_lengths_A": [3.751, 3.751, 8.709], "face": "(101)", "cells_in_the_ending": 1, "outer_planes_before_relaxing": "Ga, Ti at 0.9 Å, Ga at 1.7 Å, Ga at 2.6 Å", "on_the_relaxed_bare_face": "each element's outermost atom lies at a depth of 0.0 Å for Ga and 0.8 Å for Ti", "note": "The lattice lengths are the unstrained crystal's, and the bare levels the strained film's.", "bare_work_function_eV": 4.54}, "fit": "7 cells of TiGa₃(101) on 12 of NbSe₂(0001), with [15-1] along [11-20], in 124.9 Å² and 184 atoms; the film is strained by +5.0% and −4.4% in the plane and +0.0% along its normal", "values": {"work_of_separation_J_per_m2": 1.36, "shortest_distance_across_A": 2.36, "contact_potential_eV": -1.25}, "standard_errors": {}, "definitions": {"work_of_separation_J_per_m2": "The energy to part the interface into two relaxed slabs, with the film still strained.", "shortest_distance_across_A": "The shortest distance between an atom of the substrate and one of the film.", "contact_potential_eV": "The film's work function less the substrate's, on the bare faces that join."}, "search": ["the learned potential PET-MAD, with D3's dispersion, relaxed 32 placings of 2 pairs of endings, and has a work of separation of 1.55 J/m² for this one", "NbSe₂ ends, before relaxing and in one cell of its face, in Se, Nb at 1.7 Å", "TiGa₃ ends, before relaxing and in one cell of its face, in Ga, Ti at 0.9 Å, Ga at 1.7 Å, Ga at 2.6 Å"], "other_endings": ["in the same DFT with TiGa₃ ending in Ga, Ga at 0.9 Å, Ti at 1.7 Å, Ga at 2.6 Å, which ranks 0.53 J/m² behind: contact potential −1.35 eV and work of separation 0.84 J/m², with a bare work function of 4.44 eV for TiGa₃ and Ga–Se nearest across (its joined cell's furthest atom, of Ga, moved 0.64 Å)"], "bonding": "shortest distance across 2.36 Å (Ga–Se, the film's atom first); contacts within 1.17 times their covalent radii and 0.7 Å of both atoms' shortest: Ga–Se 7.2 per nm² at 2.36–2.79 Å, Ti–Se 7.2 per nm² at 2.65–3.08 Å", "structure": {"cell_A": [[-10.4, 0.0, 0.0], [3.467, -12.009, 0.0], [0.0, 0.0, 38.4]], "symbols": "Se Nb Se Se Nb Se Se Nb Se Se Nb Se Se Nb Se Se Nb Se Se Nb Se Se Nb Se Se Nb Se Se Nb Se Se Nb Se Se Nb Se Se Nb Se Se Nb Se Se Nb Se Se Nb Se Se Nb Se Se Nb Se Se Nb Se Se Nb Se Se Nb Se Se Nb Se Se Nb Se Se Nb Se Ga Ga Ti Ga Ga Ga Ti Ga Ga Ga Ti Ga Ga Ga Ti Ga Ga Ga Ti Ga Ga Ga Ti Ga Ga Ga Ti Ga Ga Ga Ti Ga Ga Ga Ti Ga Ga Ga Ti Ga Ga Ga Ti Ga Ga Ga Ti Ga Ga Ga Ti Ga Ga Ga Ti Ga Ga Ga Ti Ga Ga Ga Ti Ga Ga Ga Ti Ga Ga Ga Ti Ga Ga Ga Ti Ga Ga Ga Ti Ga Ga Ga Ti Ga Ga Ga Ti Ga Ga Ga Ti Ga Ga Ga Ti Ga Ga Ga Ti Ga Ga Ga Ti Ga Ga Ga Ti Ga Ga Ga Ti Ga", "substrate_atoms": 72, "positions_from_the_learned_potential_A": [[-5.21, -7.0, 7.17], [-5.21, -9.0, 8.84], [-5.21, -7.0, 10.49], [-3.4, -8.01, 13.45], [-5.1, -9.02, 15.08], [-3.4, -7.98, 16.87], [-6.94, -4.0, 7.17], [-6.94, -6.0, 8.84], [-6.94, -4.0, 10.49], [-5.2, -4.99, 13.45], [-6.97, -5.93, 15.07], [-5.25, -5.04, 16.84], [-8.68, -1.0, 7.17], [-8.67, -3.0, 8.84], [-8.67, -1.0, 10.49], [-6.87, -2.0, 13.44], [-8.6, -3.02, 15.04], [-6.88, -1.99, 16.74], [-1.74, -7.0, 7.17], [-1.74, -9.0, 8.84], [-1.74, -7.0, 10.49], [-0.04, -8.02, 13.45], [-1.73, -9.04, 15.15], [0.06, -8.15, 16.85], [-3.48, -4.0, 7.17], [-3.47, -6.0, 8.84], [-3.47, -4.0, 10.49], [-1.71, -5.05, 13.43], [-3.47, -6.01, 15.07], [-1.75, -4.97, 16.7], [-5.21, -1.0, 7.17], [-5.21, -3.0, 8.84], [-5.21, -1.0, 10.49], [-3.49, -1.99, 13.43], [-5.16, -3.02, 15.13], [-3.38, -2.05, 16.85], [-3.48, -10.01, 7.17], [-3.47, -12.01, 8.84], [-3.47, -10.0, 10.49], [-1.73, -11.01, 13.48], [-3.5, -12.0, 15.08], [-1.79, -11.1, 16.81], [1.72, -7.0, 7.17], [1.73, -9.0, 8.84], [1.73, -7.0, 10.49], [-6.89, -7.99, 13.43], [1.72, -9.03, 15.0], [-6.91, -7.99, 16.54], [-0.01, -4.0, 7.17], [-0.01, -6.0, 8.84], [-0.01, -4.0, 10.49], [-8.72, -5.02, 13.42], [0.01, -6.06, 15.12], [-8.69, -4.95, 16.84], [-1.74, -1.0, 7.17], [-1.74, -3.0, 8.84], [-1.74, -1.0, 10.49], [0.03, -1.99, 13.4], [-1.76, -3.01, 15.01], [0.02, -1.99, 16.54], [-0.01, -10.01, 7.17], [-0.01, -12.01, 8.84], [-0.01, -10.0, 10.49], [1.7, -11.02, 13.38], [-3.44, -0.01, 15.11], [1.76, -10.94, 16.77], [-6.94, -10.01, 7.17], [3.46, -12.01, 8.84], [-6.94, -10.0, 10.49], [-5.18, -10.99, 13.41], [-6.94, -11.95, 15.01], [-5.25, -10.99, 16.83], [-5.42, -4.92, 31.23], [-3.06, -4.37, 30.62], [-4.17, -1.84, 29.71], [-5.19, -4.28, 28.73], [-2.71, -3.37, 27.97], [-3.73, -5.87, 27.09], [-4.74, -3.19, 26.24], [-5.76, -5.65, 25.38], [-3.27, -4.71, 24.51], [-4.28, -2.06, 23.68], [-5.3, -4.52, 22.83], [-2.88, -3.55, 21.97], [-3.9, -6.11, 21.2], [-4.81, -3.32, 20.21], [-5.91, -0.63, 19.33], [-3.34, -4.93, 18.77], [-5.42, -10.06, 31.23], [-3.06, -9.52, 30.62], [-4.17, -6.99, 29.71], [-5.19, -9.43, 28.73], [-2.71, -8.51, 27.97], [-3.73, -11.01, 27.09], [-4.74, -8.33, 26.24], [-5.76, -10.79, 25.38], [-3.27, -9.85, 24.51], [-4.28, -7.23, 23.68], [-5.31, -9.68, 22.81], [-2.85, -8.74, 21.96], [-3.87, -11.3, 21.19], [-4.85, -8.46, 20.27], [-5.85, -5.76, 19.44], [-3.42, -10.02, 18.83], [-1.96, -6.63, 31.23], [0.41, -6.09, 30.62], [-0.7, -3.55, 29.71], [-1.72, -6.0, 28.73], [0.75, -5.08, 27.97], [-0.26, -7.58, 27.09], [-1.27, -4.9, 26.24], [-2.29, -7.36, 25.38], [0.2, -6.42, 24.51], [-0.81, -3.79, 23.68], [-1.83, -6.27, 22.82], [0.59, -5.3, 21.97], [-0.39, -7.83, 21.11], [-1.37, -5.04, 20.31], [-2.46, -2.36, 19.41], [-0.04, -6.5, 18.75], [-1.96, -11.78, 31.23], [0.41, -11.24, 30.62], [-0.7, -8.7, 29.71], [-1.72, -11.15, 28.73], [0.75, -10.23, 27.97], [-3.73, -0.72, 27.09], [-1.27, -10.05, 26.24], [-5.76, -0.5, 25.38], [0.2, -11.57, 24.51], [-0.81, -8.93, 23.67], [-1.83, -11.39, 22.82], [0.58, -10.42, 21.94], [-3.93, -0.96, 21.14], [-1.33, -10.19, 20.2], [-2.47, -7.54, 19.45], [0.06, -11.79, 18.69], [-8.89, -3.2, 31.23], [-6.52, -2.66, 30.62], [-7.63, -0.12, 29.71], [-8.66, -2.57, 28.73], [-6.18, -1.65, 27.97], [-7.19, -4.15, 27.09], [-8.2, -1.47, 26.24], [-9.22, -3.93, 25.38], [-6.74, -2.99, 24.51], [-7.74, -0.36, 23.68], [-8.78, -2.82, 22.82], [-6.35, -1.87, 21.95], [-7.36, -4.47, 21.24], [-8.29, -1.64, 20.21], [-5.82, -10.98, 19.45], [-6.89, -3.26, 18.87], [1.51, -8.35, 31.23], [-6.52, -7.8, 30.62], [-7.63, -5.27, 29.71], [1.74, -7.71, 28.73], [-6.18, -6.8, 27.97], [-7.19, -9.3, 27.09], [-8.2, -6.62, 26.24], [1.18, -9.08, 25.38], [-6.74, -8.14, 24.51], [-7.75, -5.52, 23.71], [1.63, -7.98, 22.82], [-6.36, -7.02, 21.97], [-7.38, -9.59, 21.17], [-8.32, -6.8, 20.17], [1.14, -4.2, 19.46], [-6.86, -8.35, 18.87], [-1.96, -1.49, 31.23], [-9.99, -0.94, 30.62], [2.77, -10.42, 29.71], [-1.72, -0.85, 28.73], [-6.18, -11.94, 27.97], [-0.26, -2.44, 27.09], [2.2, -11.76, 26.24], [-2.29, -2.22, 25.38], [0.2, -1.28, 24.51], [2.65, -10.66, 23.69], [-1.84, -1.1, 22.79], [-9.8, -0.15, 21.97], [-0.4, -2.68, 21.13], [2.09, -11.93, 20.21], [1.08, -9.3, 19.3], [0.05, -1.45, 18.86]], "relaxed_positions_A": [[-5.21, -7.0, 7.17], [-5.21, -9.0, 8.84], [-5.21, -7.0, 10.49], [-3.44, -8.02, 13.47], [-5.13, -9.01, 15.11], [-3.42, -7.95, 16.86], [-6.94, -4.0, 7.17], [-6.94, -6.0, 8.84], [-6.94, -4.0, 10.49], [-5.23, -4.99, 13.46], [-6.99, -5.94, 15.09], [-5.24, -5.04, 16.82], [-8.68, -1.0, 7.17], [-8.67, -3.0, 8.84], [-8.67, -1.0, 10.49], [-6.91, -1.98, 13.46], [-8.63, -3.01, 15.06], [-6.89, -1.98, 16.76], [-1.74, -7.0, 7.17], [-1.74, -9.0, 8.84], [-1.74, -7.0, 10.49], [-0.04, -8.02, 13.47], [-1.75, -9.04, 15.15], [0.02, -8.1, 16.85], [-3.48, -4.0, 7.17], [-3.47, -6.0, 8.84], [-3.47, -4.0, 10.49], [-1.73, -5.03, 13.42], [-3.48, -6.0, 15.05], [-1.77, -4.98, 16.67], [-5.21, -1.0, 7.17], [-5.21, -3.0, 8.84], [-5.21, -1.0, 10.49], [-3.49, -1.98, 13.44], [-5.17, -3.0, 15.12], [-3.39, -2.06, 16.83], [-3.48, -10.01, 7.17], [-3.47, -12.01, 8.84], [-3.47, -10.0, 10.49], [-1.74, -11.01, 13.49], [-3.5, -11.99, 15.1], [-1.8, -11.1, 16.82], [1.72, -7.0, 7.17], [1.73, -9.0, 8.84], [1.73, -7.0, 10.49], [-6.91, -7.99, 13.46], [1.71, -9.0, 15.06], [-6.91, -7.98, 16.61], [-0.01, -4.0, 7.17], [-0.01, -6.0, 8.84], [-0.01, -4.0, 10.49], [-8.7, -5.0, 13.43], [0.0, -6.03, 15.1], [-8.73, -4.93, 16.85], [-1.74, -1.0, 7.17], [-1.74, -3.0, 8.84], [-1.74, -1.0, 10.49], [0.02, -1.98, 13.42], [-1.76, -3.0, 15.01], [0.0, -1.98, 16.6], [-0.01, -10.01, 7.17], [-0.01, -12.01, 8.84], [-0.01, -10.0, 10.49], [1.69, -11.0, 13.43], [-3.47, -0.01, 15.11], [1.73, -10.93, 16.79], [-6.94, -10.01, 7.17], [3.46, -12.01, 8.84], [-6.94, -10.0, 10.49], [-5.2, -10.98, 13.45], [-6.97, -11.95, 15.05], [-5.27, -11.0, 16.85], [-5.42, -4.95, 31.3], [-3.05, -4.4, 30.69], [-4.16, -1.87, 29.78], [-5.19, -4.31, 28.8], [-2.71, -3.4, 28.04], [-3.72, -5.9, 27.16], [-4.73, -3.22, 26.31], [-5.75, -5.68, 25.46], [-3.27, -4.74, 24.58], [-4.26, -2.06, 23.74], [-5.29, -4.54, 22.85], [-2.84, -3.56, 22.05], [-3.9, -6.13, 21.19], [-4.78, -3.36, 20.28], [-5.91, -0.59, 19.32], [-3.27, -4.92, 18.77], [-5.42, -10.09, 31.3], [-3.05, -9.55, 30.69], [-4.16, -7.02, 29.78], [-5.19, -9.46, 28.8], [-2.71, -8.54, 28.04], [-3.72, -11.05, 27.16], [-4.73, -8.36, 26.31], [-5.75, -10.82, 25.46], [-3.27, -9.88, 24.58], [-4.26, -7.22, 23.74], [-5.3, -9.7, 22.83], [-2.82, -8.74, 22.04], [-3.87, -11.33, 21.21], [-4.8, -8.52, 20.34], [-5.83, -5.71, 19.39], [-3.36, -10.03, 18.86], [-1.95, -6.66, 31.3], [0.41, -6.12, 30.69], [-0.69, -3.59, 29.78], [-1.72, -6.03, 28.8], [0.76, -5.11, 28.04], [-0.26, -7.61, 27.16], [-1.27, -4.93, 26.31], [-2.28, -7.39, 25.46], [0.2, -6.45, 24.58], [-0.8, -3.79, 23.74], [-1.82, -6.27, 22.85], [0.61, -5.32, 22.05], [-0.39, -7.86, 21.11], [-1.35, -5.06, 20.35], [-2.49, -2.34, 19.37], [0.0, -6.53, 18.81], [-1.95, -11.81, 31.3], [0.41, -11.27, 30.69], [-0.69, -8.73, 29.78], [-1.72, -11.18, 28.8], [0.76, -10.26, 28.04], [-3.72, -0.75, 27.16], [-1.27, -10.08, 26.31], [-5.75, -0.53, 25.46], [0.2, -11.6, 24.58], [-0.79, -8.93, 23.74], [-1.82, -11.4, 22.85], [0.6, -10.43, 22.04], [-3.93, -0.97, 21.16], [-1.3, -10.2, 20.27], [-2.49, -7.53, 19.43], [0.09, -11.77, 18.74], [-8.88, -3.23, 31.3], [-6.52, -2.69, 30.69], [-7.63, -0.15, 29.78], [-8.65, -2.6, 28.8], [-6.17, -1.68, 28.04], [-7.19, -4.18, 27.16], [-8.2, -1.5, 26.31], [-9.22, -3.96, 25.46], [-6.73, -3.02, 24.58], [-7.73, -0.36, 23.75], [-8.76, -2.84, 22.85], [-6.32, -1.89, 22.05], [-7.35, -4.48, 21.25], [-8.28, -1.68, 20.29], [-5.8, -10.96, 19.44], [-6.84, -3.2, 18.91], [1.52, -8.38, 31.3], [-6.52, -7.84, 30.69], [-7.63, -5.3, 29.78], [1.75, -7.75, 28.8], [-6.17, -6.83, 28.04], [-7.19, -9.33, 27.16], [-8.2, -6.65, 26.31], [1.18, -9.11, 25.46], [-6.73, -8.17, 24.58], [-7.73, -5.52, 23.77], [1.64, -7.98, 22.85], [-6.34, -7.03, 22.05], [-7.39, -9.61, 21.18], [-8.32, -6.81, 20.24], [1.17, -4.22, 19.41], [-6.79, -8.3, 18.95], [-1.95, -1.52, 31.3], [-9.99, -0.97, 30.69], [2.77, -10.45, 29.78], [-1.72, -0.88, 28.8], [-6.17, -11.97, 28.04], [-0.26, -2.47, 27.16], [2.2, -11.79, 26.31], [-2.28, -2.25, 25.46], [0.2, -1.31, 24.58], [2.67, -10.66, 23.75], [-1.83, -1.11, 22.83], [-9.79, -0.18, 22.05], [-0.41, -2.72, 21.13], [2.1, -11.93, 20.28], [1.11, -9.3, 19.23], [0.08, -1.42, 18.91]], "largest_force_eV_per_A": 0.03}, "run_times": ["structure search with the learned potential PET-MAD and D3 (184 atoms): 195 s on 16 vCPUs (Intel Xeon).", "r²SCAN+rVV10 relaxation of a slab in our DFT code, 5 runs (72 to 184 atoms): 23 to 1,110 s each on 16 vCPUs (AMD EPYC, Intel Xeon).", "r²SCAN+rVV10 single point of a slab in our DFT code, 2 runs (184 atoms): 329 to 480 s each on 60 vCPUs (AMD EPYC, Intel Xeon).", "r²SCAN+rVV10 single point of a slab in our DFT code, 3 runs (72 to 112 atoms): 44 to 518 s each on 16 vCPUs (AMD EPYC, Intel Xeon)."]}